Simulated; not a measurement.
{"formula": "RbBS2", "space_group": "R-3c", "property": "Seebeck coefficient against doping and temperature", "of": {"carriers": "holes"}, "method": {"name": "Boltzmann equation at a constant relaxation time, on r²SCAN's bands with spin–orbit coupling and without rVV10", "program": "The DFT code and BoltzTraP2 26.3.1", "known_error": "In our only tests with gaps over 1 eV in r²SCAN, on three oxides and TiCoSb, whose gaps reach 2.2 eV, it fell short of all 14 measured coefficients, typically by a third."}, "notes": ["BoltzTraP2 interpolated the bands from 70 k-points that symmetry leaves distinct, and misses further points near the edges by about 3 meV.", "Each mass is that of one parabolic band with as many holes and the same conductivity or Seebeck coefficient.", "The values without an axis are for grains of all orientations side by side.", "While one sign of carrier conducts, the coefficient depends on how the relaxation time changes with energy, and not on its length. The second set of values has scattering in proportion to the density of states, which in doped crystals missed measurements by more, nearly always falling short, and sometimes had the wrong sign.", "The highest power factor is sought among the dopings of 10¹⁷ to 10²¹ per cm³ that give the coefficient the carriers' own sign, and leave the Fermi level within 0.5 eV of the gap.", "Doping only moves the Fermi level in the static crystal's bands, which is crude at 10²¹ per cm³. Phonon drag and polarons are left out, and whether the crystal can be so doped or so heated isn't calculated.", "The remaining notes are on the crystal's structure and ground state.", "The gap in r²SCAN+rVV10 is typically 20 to 30% too narrow, by our tests."], "structure": {"cell": {"a": 15.908, "c": 8.702}, "sites": [["Rb", "18e", 0.4472, 0, 0.25], ["B", "18e", 0.1132, 0, 0.25], ["S", "18e", 0.2246, 0, 0.25], ["S", "18e", 0.8828, 0, 0.25]], "relaxed_in": "r²SCAN+rVV10", "starting_structure": "a measured one from the Crystallography Open Database"}, "values": {"net_doping_per_cm3": [1e+18, 1e+19, 1e+20, 1e+21], "seebeck_coefficient_microvolt_per_K": {"300 K": [567, 370, 183, 41], "600 K": [667, 468, 274, 100], "900 K": [716, 517, 320, 131]}, "seebeck_coefficient_with_scattering_by_density_of_states_microvolt_per_K": {"300 K": [503, 306, 124, -29], "600 K": [607, 409, 214, 43], "900 K": [667, 468, 272, 89]}, "seebeck_coefficient_by_axis_microvolt_per_K": {"a": {"300 K": [568, 371, 184, 39], "600 K": [666, 468, 273, 98], "900 K": [714, 516, 318, 128]}, "c": {"300 K": [553, 356, 171, 71], "600 K": [675, 477, 285, 127], "900 K": [737, 539, 343, 161]}}, "conductivity_over_relaxation_time_1e18_per_ohm_m_s": {"300 K": [0.017, 0.17, 1.5, 7.1], "600 K": [0.0087, 0.087, 0.82, 5.1], "900 K": [0.0055, 0.055, 0.53, 3.9]}, "conductivity_over_relaxation_time_by_axis_1e18_per_ohm_m_s": {"a": {"300 K": [0.023, 0.23, 2.1, 9.9], "600 K": [0.012, 0.12, 1.1, 7.1], "900 K": [0.0076, 0.075, 0.73, 5.4]}, "c": {"300 K": [0.004, 0.039, 0.34, 1.5], "600 K": [0.002, 0.02, 0.19, 1.2], "900 K": [0.0014, 0.013, 0.13, 1.0]}}, "fermi_level_below_the_valence_band_top_eV": {"300 K": [-0.11, -0.05, 0.02, 0.12], "600 K": [-0.29, -0.17, -0.05, 0.09], "900 K": [-0.51, -0.33, -0.15, 0.05]}, "conductivity_mass_in_electron_masses": {"300 K": [1.7, 1.7, 1.8, 4.0], "600 K": [3.2, 3.2, 3.4, 5.5], "900 K": [5.1, 5.2, 5.3, 7.2]}, "seebeck_mass_in_electron_masses": {"300 K": [1.8, 1.8, 1.8, 1.4], "600 K": [1.9, 1.9, 1.9, 1.8], "900 K": [1.9, 1.9, 1.9, 1.7]}, "highest_power_factor_over_relaxation_time_1e10_W_per_m_K2_s": {"300 K": 5.2, "600 K": 7.5, "900 K": 7.9}, "doping_at_that_power_factor_per_cm3": {"300 K": 1e+20, "600 K": 3e+20, "900 K": 5e+20}, "seebeck_coefficient_at_that_power_factor_microvolt_per_K": {"300 K": 166, "600 K": 187, "900 K": 192}, "gap_of_these_bands_eV": 3.12}, "ground_state": {"method": "r²SCAN+rVV10", "program": "dft", "energy_above_hull_meV_per_atom": 0, "magnetic_order": "none"}, "notes_on_the_results": {"notes": ["The bands have a gap of 3.12 eV, against a gap of 3.12 eV without spin–orbit coupling.", "Within 0.3 eV of their top, the valence bands have maxima at Γ (one valley) and at Γ (one valley, 0.17 eV lower)."]}, "run_times": {"this_property": ["r²SCAN single point (24 atoms, 3×3×3 k-mesh): 11 s on 4 vCPUs (AMD EPYC).", "r²SCAN single point (24 atoms, 80 k-points): 8 s on 16 vCPUs (AMD EPYC).", "r²SCAN single point with band energies (24 atoms, 3×3×3 k-mesh, bands at 37 k-points): 12 s on 16 vCPUs (AMD EPYC).", "r²SCAN single point with band energies (24 atoms, 3×3×3 k-mesh, bands at 3 k-points): 12 s on 4 vCPUs (AMD EPYC).", "r²SCAN+SOC single point with band energies, 3 runs (24 atoms, 3×3×3 k-mesh): from 31 s (bands at 14 k-points) to 1.8 min (bands at 64 k-points) on 16 vCPUs (Intel Xeon), summing to 2.9 min.", "BoltzTraP2, band interpolation and Boltzmann transport (24 atoms, 17 bands, 70 irreducible k-points): 5 s on 4 vCPUs (AMD EPYC).", "BoltzTraP2, band interpolation and search for valleys (24 atoms, 17 bands, 70 irreducible k-points): 3 s on 4 vCPUs (AMD EPYC).", "Together these used 54 vCPU-minutes."]}}